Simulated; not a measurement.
{"formula": "MgPtIn4", "space_group": "Cmcm", "property": "Bader charges", "method": {"name": "r²SCAN, with Bader's analysis of the density", "program": "our DFT code", "known_error": "In our tests on over 100 crystals, our DFT code's and VASP's mean charges of an element differed by 0.01 e in the median, and by about 0.3 e at most, in perchlorates, where our DFT code's match a calculation with all the electrons."}, "notes": ["Sites are numbered by element in the order of the structure's list, and are given only where an element's atoms differ by 0.05 e or more.", "A Bader charge is not an oxidation state: in a salt it's usually smaller, and in an alloy it also counts how the atoms share the space.", "Our own script averages the atoms' charges, and gives any maximum of the density on a bond between two like atoms of a non-metal or metalloid to those atoms.", "Electrons between the atoms, as in an electride, count as an atom's unless the density has a maximum there.", "The values leave out spin–orbit coupling."], "caution": "The crystal's structure or ground state is in some doubt; see the notes after the results.", "structure": {"cell": {"a": 4.139, "b": 15.484, "c": 8.514}, "sites": [["Mg", "4c", 0, 0.3608, 0.25], ["Pt", "4c", 0, 0.7417, 0.25], ["In", "4a", 0, 0, 0], ["In", "4c", 0, 0.5603, 0.25], ["In", "8f", 0, 0.1839, 0.0503]], "relaxed_in": "r²SCAN", "starting_structure": "a guess, made by putting other elements into another crystal's structure, and relaxing or resizing it with learned potentials"}, "values": {"mean_charges_e": {"Mg": 1.53, "Pt": -1.83, "In": 0.08}, "charges_of_unlike_sites_e": {"In1": -0.19, "In2": -0.14, "In3": 0.32}, "mean_basin_volumes_Å3": {"Mg": 8.3, "Pt": 28.8, "In": 24.8}}, "ground_state": {"method": "r²SCAN", "program": "our DFT code", "energy_above_hull_meV_per_atom": 38, "magnetic_order": "none"}, "notes_on_the_results": {"notes": ["The remaining notes are on the crystal's structure and ground state.", "Another structure of this formula, one from Alexandria in space group I4/mcm, lies 28 meV per atom below the crystal."]}, "run_times": {"this_property": ["Our DFT code, r²SCAN single point with Bader charges (12 atoms, 400 k-points): 29 s on 16 vCPUs (Intel Xeon)."]}}